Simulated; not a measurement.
{"formula": "YZr3Ru4", "space_group": "R-3m", "property": "plasma frequency and Fermi velocity", "method": {"name": "r²SCAN", "program": "The DFT code and BoltzTraP2 26.3.1", "known_error": "In our tests on 28 metals, its plasma frequencies missed the measured ones by 13% in the median and were mostly too high, most of all in the magnets Fe and FeSn, at 1.7 and 2.6 times the measured."}, "notes": ["BoltzTraP2 interpolated the bands from 1030 irreducible k-points. The sums over the Fermi surface are at 300 K, without spin–orbit coupling. The plasma frequency is Drude's, unscreened. All electrons are taken to have one mean free path λ, which isn't calculated. Correlations that make electrons heavier are left out."], "structure": {"cell": {"a": 4.653, "c": 22.867}, "sites": [["Y", "3a", 0, 0, 0], ["Zr", "3b", 0, 0, 0.5], ["Zr", "6c", 0, 0, 0.2491], ["Ru", "6c", 0, 0, 0.128], ["Ru", "6c", 0, 0, 0.3787]], "relaxed_in": "r²SCAN", "starting_structure": "a calculated one from the Alexandria database"}, "values": {"plasma_frequency_eV": 5.03, "rms_fermi_velocity_1e5_m_per_s": 8.06, "resistivity_times_mean_free_path_1e-16_ohm_m2": 16.4, "lowest_plasma_frequency_eV": 5.02, "highest_plasma_frequency_eV": 5.04, "resistivity_times_mean_free_path_along_best_axis_1e-16_ohm_m2": 16.4, "resistivity_times_mean_free_path_along_worst_axis_1e-16_ohm_m2": 16.5}, "ground_state": {"method": "r²SCAN", "program": "dft", "energy_above_hull_meV_per_atom": 15, "magnetic_order": "none"}, "notes_on_the_results": {"notes": ["The plasma frequency is 5.04 eV in the ab plane and 5.02 along c, with a root mean square of 5.03. On their own k-mesh, these sums have 0.27 states per eV and atom at the Fermi level.", "The resistivity times λ is 16.4 × 10⁻¹⁶ Ω m² in the ab plane and 16.5 along c, with a harmonic mean of 16.4."]}, "run_times": {"this_property": ["r²SCAN single point with band energies, 2 runs (8 atoms, 338 k-points): 10 s (bands at 58 k-points) and 15 s (bands at 144 k-points) on 4 vCPUs (AMD EPYC).", "r²SCAN single point with band energies, 5 runs (8 atoms, 338 k-points): from 11 s (bands at 320 k-points) to 23 s (bands at 1,030 k-points) on 16 vCPUs (AMD EPYC), summing to 76 s.", "BoltzTraP2, band interpolation and Boltzmann transport, 4 runs (8 atoms, 4 bands): from 5 s (58 irreducible k-points) to 15 s (1,030 irreducible k-points) on 4 vCPUs (AMD EPYC), summing to 40 s.", "Together these used 25 vCPU-minutes."]}}